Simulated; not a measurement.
{"formula": "CeCoP", "space_group": "I4_1md", "property": "relaxed structure and formation energy", "method": {"name": "r²SCAN", "program": "dft", "known_error": "On magnetic metals in our tests, it missed measured formation enthalpies by 0.08 eV per atom and volumes by 2% on average. Its competing phases and elements may have used any of our builds. Put on one zero, their energies agreed within 0.13 meV per atom in nine of ten, but about one magnetic run in fifty ended in another state."}, "notes": ["A learned potential took the relaxation's first steps, and DFT finished it. No distortion of lower symmetry was looked for, except any that an order of spins or orbitals brings, so the crystal may be unstable against one.", "The hull is built from a list of measured and predicted phases of these elements, in the same method. Most of those were relaxed by a learned potential and then loosely by DFT, which in a few left the potential's cell as it was.", "In our tests the cohesive energies of 22 transition metals missed by 0.4 eV per atom on average, and a compound carries its elements' errors in proportion.", "The states at the Fermi level are averaged over about 0.1 eV.", "The formation energy is relative to fcc Ce, ferromagnetic fcc Co (lower in r²SCAN than its usual form) and black P (measured enthalpies usually start from red P or else from white P, which lies higher).", "r²SCAN leaves the 4f electron of trivalent Ce at the Fermi level, which can make an insulator a metal. A partly filled 4f shell has several states in r²SCAN, and a calculation can end in one that is up to 0.1 eV per atom above the lowest. r²SCAN puts the magnetic metals Cr, Fe and Co too low in energy beside many of their compounds, so one that has been made can seem unstable, most of all where that element is among its competing phases. In our tests, the formation energies of CoSb, Co₂P, Zr₂Co, HfCo₂, FeGe, FeSi and Cr₃Si lay about 0.1 to 0.2 eV per atom above measured ones, but those of Pt's alloys with Cr or Fe (CrPt₃, FePt, FePt₃ and Fe₃Pt) lay about as far below.", "r²SCAN can give a metal moments that are too large, or that the real one lacks, and can choose the wrong order.", "The moment on Ce is the spin alone, without the orbital moment, which opposes the spin and is usually larger."], "values": {"formation_energy_eV_per_atom": -1.074, "energy_above_hull_meV_per_atom": 104, "cohesive_energy_eV_per_atom": 5.1, "band_gap_eV": 0.0, "states_at_fermi_level_per_eV_per_atom": 0.89, "unenhanced_sommerfeld_coefficient_mJ_per_K2_per_mol_of_atoms": 2.1, "density_g_per_cm3": 7.3, "volume_Å3_per_atom": 17.45, "magnetic_order": "ferrimagnetic", "kind_of_order_is_decided_in_this_method": true, "net_moment_μB_per_formula_unit": 0.09, "dimensions_of_bonding": 3, "is_polar": true, "nearest_neighbours_Å": {"Co–P": 2.25, "Ce–Co": 2.94}, "neighbours": {"Ce": "6 Co (2 at 2.94 and 4 at 3.03 Å) and 6 P (4 at 2.99 and 2 at 3.02 Å) [CeP₆ trigonal prism]", "Co": "3 P (2 at 2.25 and 1 at 2.29 Å) and 6 Ce (2 at 2.94 and 4 at 3.03 Å) [CoP₃ trigonal plane]", "P": "3 Co (2 at 2.25 and 1 at 2.29 Å) and 6 Ce (4 at 2.99 and 2 at 3.02 Å)"}, "shortest_distances_of_other_pairs_Å": {"Ce–Ce": 3.92, "Co–Co": 3.92}, "lowest_mixture_of_other_formulas": [{"formula": "CeP", "space_group": "Fm-3m", "share_of_atoms": 0.667, "formation_energy_eV_per_atom": -1.767, "structure_is_from": "the Materials Project"}, {"formula": "Co", "share_of_atoms": 0.333}], "energy_above_that_mixture_meV_per_atom": 104}, "structure": {"cell": {"a": 3.931, "c": 13.554}, "sites": [["Ce", "4a", 0, 0, 0], ["Co", "4a", 0, 0, 0.4117], ["P", "4a", 0, 0, 0.5805]], "relaxed_in": "r²SCAN", "before_relaxation": {"source": "a calculated one from the Alexandria database", "space_group": "I4_1md", "cell": {"a": 3.911, "c": 13.615}, "sites": [["Ce", "4a", 0, 0, 0], ["Co", "4a", 0, 0, 0.4134], ["P", "4a", 0, 0, 0.5813]]}}, "notes_on_the_results": {"notes": ["Through its 6 P, Ce shares faces with 2 Ce, edges with 6 Ce and 6 Co, and corners with 12 Ce (Ce–P–Ce 135 to 137°) and 6 Co. Through its 3 P, Co shares edges with 6 Ce, and corners with 6 Ce and 6 Co (Co–P–Co 119 to 122°).", "Another structure of this formula, one built by analogy with a form of CeNiP, in space group P6_3/mmc, lies 15 meV per atom above the crystal.", "The relaxed crystal is itself among the listed phases, one built by analogy with a form of CeIrP."]}, "run_times": {"relaxation_and_ground_state": ["The learned potential PET-OMat, first guess at the structure, which DFT may not use (6 atoms): 12 s on 4 vCPUs (AMD EPYC).", "r²SCAN single point, 2 runs (6 atoms, spin-polarised): 37 s (100 k-points) and 2.7 min (400 k-points, light settings) on 4 vCPUs (Intel Xeon).", "r²SCAN relaxation (6 atoms, 400 k-points, spin-polarised, 5 steps): 22 s on 16 vCPUs (Intel Xeon).", "r²SCAN single point, 8 runs (6 atoms): from 12 s (400 k-points, light settings) to 52 s (972 k-points, spin-polarised) on 4 vCPUs (Intel Xeon), summing to 4.3 min.", "r²SCAN single point, 4 runs (12 atoms, spin-polarised, light settings): from 19 s to 33 s (both of those: 200 k-points) on 16 vCPUs (Intel Xeon), summing to 1.7 min.", "r²SCAN single point with band energies (6 atoms, 972 k-points, bands at 184 k-points, spin-polarised): 20 s on 16 vCPUs (Intel Xeon).", "Together these used 70 vCPU-minutes."]}}